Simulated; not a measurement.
{"formula": "KMnHP3O10", "space_group": "P-1", "property": "Bader charges", "method": {"name": "r²SCAN+U (U = 1.7 eV on Mn), with Bader's analysis of the density", "program": "our DFT code", "known_error": "In our tests on over 100 crystals, our DFT code's and VASP's mean charges of an element differed by 0.01 e in the median, and by about 0.3 e at most, in perchlorates, where our DFT code's match a calculation with all the electrons."}, "notes": ["Sites are numbered by element in the order of the structure's list, and are given only where an element's atoms differ by 0.05 e or more.", "A Bader charge is not an oxidation state: in a salt it's usually smaller, and in an alloy it also counts how the atoms share the space.", "Our own script averages the atoms' charges, and gives any maximum of the density on a bond between two like atoms of a non-metal or metalloid to those atoms.", "The remaining notes are on the crystal's structure and ground state.", "In our tests on oxides, the gap in r²SCAN with a U missed measured ones by 0.5 eV on average, and was about as often too wide as too narrow.", "r²SCAN+U can choose the wrong magnetic order, or give one to a crystal that really has none."], "caution": "The crystal's structure or ground state is in some doubt; see the notes after the results.", "structure": {"cell": {"a": 7.184, "b": 7.314, "c": 9.189, "alpha": 71.38, "beta": 73.66, "gamma": 70.36}, "sites": [["K", "2i", 0.0719, 0.4581, 0.2411], ["Mn", "1a", 0, 0, 0], ["Mn", "1h", 0.5, 0.5, 0.5], ["H", "1b", 0, 0, 0.5], ["H", "1e", 0.5, 0.5, 0], ["P", "2i", 0.2409, 0.8837, 0.2863], ["P", "2i", 0.3359, 0.6916, 0.7962], ["P", "2i", 0.3526, 0.1042, 0.7151], ["O", "2i", 0.0969, 0.041, 0.3705], ["O", "2i", 0.1392, 0.7276, 0.9106], ["O", "2i", 0.1798, 0.1474, 0.8494], ["O", "2i", 0.1831, 0.885, 0.1402], ["O", "2i", 0.2823, 0.6725, 0.3911], ["O", "2i", 0.3324, 0.5736, 0.6876], ["O", "2i", 0.3477, 0.2661, 0.5681], ["O", "2i", 0.3604, 0.9052, 0.6786], ["O", "2i", 0.4484, 0.9478, 0.2202], ["O", "2i", 0.4776, 0.395, 0.1301]], "relaxed_in": "r²SCAN+U (U = 1.7 eV on Mn)", "starting_structure": "a calculated one from the Materials Project"}, "values": {"mean_charges_e": {"K": 0.92, "Mn": 1.98, "H": 0.68, "P": 3.89, "O": -1.52}, "charges_of_unlike_sites_e": {"O1": -1.51, "O2": -1.54, "O3": -1.48, "O4": -1.48, "O5": -1.49, "O6": -1.48, "O7": -1.53, "O8": -1.61, "O9": -1.61, "O10": -1.51}, "mean_basin_volumes_Å3": {"K": 21.6, "Mn": 7.8, "H": 1.1, "P": 2.9, "O": 16.5}}, "ground_state": {"method": "r²SCAN+U", "program": "our DFT code", "energy_above_hull_meV_per_atom": 0, "magnetic_order": "ferromagnetic", "kind_of_order_is_decided_in_this_method": false}, "notes_on_the_results": {"notes": ["The basins leave out 4% of the cell, where the density is under 0.001 electrons per bohr³.", "The remaining notes are on the crystal's structure and ground state.", "The magnetic order is undecided, since the lowest states are too close to rank with confidence."]}, "run_times": {"this_property": ["Our DFT code, r²SCAN+U single point with Bader charges (32 atoms, 96 k-points, spin-polarised): 97 s on 16 vCPUs (AMD EPYC)."]}}